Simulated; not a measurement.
{"formula": "RbKNbBr6", "space_group": "P-31c", "property": "band gap", "method": {"name": "HSE06, without phonons or spin–orbit coupling", "program": "dft", "known_error": "In our one test on a magnet of a 4d or 5d metal HSE06's gap was about 2 eV wider than the measured one, and in 44 magnetic insulators of 3d metals it missed by 0.7 eV on average."}, "notes": ["The least direct gap is taken within one spin.", "An atomic sphere holds only a third to three quarters of a 4d or 5d ion's spin.", "The remaining notes are on the crystal's structure and ground state.", "r²SCAN+rVV10 can choose the wrong magnetic order, or give one to a crystal that really has none."], "caution": "The crystal's structure or ground state is in some doubt; see the notes after the results.", "structure": {"cell": {"a": 7.875, "c": 12.477}, "sites": [["Rb", "2b", 0, 0, 0], ["K", "2c", "1/3", "2/3", 0.25], ["Nb", "2d", "2/3", "1/3", 0.25], ["Br", "12i", 0.0637, 0.4033, 0.6293]], "relaxed_in": "r²SCAN+rVV10", "starting_structure": "a calculated one from the Alexandria database"}, "values": {"band_gap_eV": 1.5, "gap_type": "indirect, but nearly direct", "valence_top_at": "M", "conduction_bottom_at": "Γ", "least_direct_gap_eV": 1.52, "least_direct_gap_at": "Γ", "sizes_of_the_largest_moments_within_atomic_spheres_μB": {"Nb": 0.7}}, "ground_state": {"method": "r²SCAN+rVV10", "program": "dft", "energy_above_hull_meV_per_atom": 79, "band_gap_eV": 0.42, "magnetic_order": "ferromagnetic", "kind_of_order_is_decided_in_this_method": false}, "notes_on_the_results": {"notes": ["Both edges belong to the majority spin.", "The remaining notes are on the crystal's structure and ground state.", "The magnetic order is undecided, since the lowest states are too close to rank with confidence. The spins lie 7.7 Å or more apart and hardly couple, so they would be paramagnetic at all but the lowest temperatures.", "A distortion to a lower symmetry strains the crystal by up to 0.2% and shifts atoms by up to 0.04 Å, which is averaged out in the structure that is given."]}, "run_times": {"this_property": ["HSE06 single point with band energies (18 atoms, 12 k-points, bands at 3 k-points, spin-polarised): 69 s on 32 vCPUs (Intel Xeon)."]}}